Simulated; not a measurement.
{"formula": "ZnNiF4", "space_group": "Cmmm", "property": "magnetic ground state among collinear orders", "method": {"name": "r²SCAN+U (U = 2.4 eV on Ni)", "program": "dft", "known_error": "On oxides and halides with a U in our tests, it told rightly whether a magnet has a net moment or is an antiferromagnet in 158 of 184, missed measured ordered moments by 0.3 μB on average, and gave an order to 10 of 11 that really have none. Its competing phases and elements may have used one too. Put on one zero, their energies agreed within 0.13 meV per atom in nine of ten, but about one magnetic run in fifty ended in another state."}, "notes": ["The moments are spins alone, and a site's is that within a sphere whose radius is about 0.4 of its atom's shortest bond.", "In our tests on five chlorides and bromides, the gap in r²SCAN with a U was up to 1.5 eV too narrow. We have tested no fluoride, whose gap may be several eV too narrow."], "caution": "Some of these results are doubtful; see the notes after them.", "values": {"magnetic_order": "antiferromagnetic", "kind_of_order_is_decided_in_this_method": true, "net_moment_μB_per_formula_unit": 0.0, "site_moments_μB": {"Ni": [1.75, -1.75]}, "list_of_orders": [{"order": "the ground state's order (spins opposed in all of the Ni–Ni pairs at 3.10 Å and half at 4.68 Å)", "energy_meV_per_magnetic_atom": -1.4}, {"order": "spins opposed in none of the Ni–Ni pairs at 3.10 Å and half at 4.68 Å", "energy_meV_per_magnetic_atom": -1.2}, {"order": "spins opposed in all of the Ni–Ni pairs at 3.10 Å and none at 4.68 Å", "energy_meV_per_magnetic_atom": -1.0}, {"order": "spins opposed in none of the Ni–Ni pairs at 3.10 Å and all at 4.68 Å", "energy_meV_per_magnetic_atom": -0.9}, {"order": "parallel spins", "energy_meV_per_magnetic_atom": 0}]}, "structure": {"cell": {"a": 6.63, "b": 6.62, "c": 3.101}, "sites": [["Zn", "2a", 0, 0, 0], ["Ni", "2c", 0.5, 0, 0.5], ["F", "4g", 0.3048, 0, 0], ["F", "4j", 0, 0.1981, 0.5]], "relaxed_in": "r²SCAN+U (U = 2.4 eV on Ni)", "starting_structure": "a calculated one from the Open Quantum Materials Database"}, "ground_state": {"method": "r²SCAN+U", "program": "dft", "energy_above_hull_meV_per_atom": 2}, "notes_on_the_results": {"notes": ["By their coarse meshes of k-points, the list's energies can be several meV off.", "Spins are opposed in all of the Ni–Ni pairs at 3.10 Å. The spins form alternating (111) layers, 2.6 Å apart.", "This is the lowest state found from nine collinear starts. The list's distances and energies, per Ni, are from rougher runs with fewer k-points, on the structure relaxed from parallel spins. With the full k-points, and relaxed only where that promised a gain, this state lies 1.4 meV per Ni below parallel spins. Relaxing this order promised next to no gain, so its structure is the one to which the parallel start relaxed. The list leaves out further states, from −0.7 up."]}}